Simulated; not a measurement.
{"formula": "VRhIr2", "space_group": "Cmcm", "property": "plasma frequency and Fermi velocity", "method": {"name": "r²SCAN", "program": "The DFT code and BoltzTraP2 26.3.1", "known_error": "In our tests on 28 metals, its plasma frequencies missed the measured ones by 13% in the median and were mostly too high, most of all in the magnets Fe and FeSn, at 1.7 and 2.6 times the measured."}, "notes": ["BoltzTraP2 interpolated the bands from 812 irreducible k-points. The sums over the Fermi surface are at 300 K, without spin–orbit coupling. The plasma frequency is Drude's, unscreened. All electrons are taken to have one mean free path λ, which isn't calculated. Correlations that make electrons heavier are left out."], "structure": {"cell": {"a": 5.424, "b": 9.337, "c": 4.313}, "sites": [["V", "4c", 0, 0.1652, 0.25], ["Rh", "4c", 0, 0.6674, 0.25], ["Ir", "8g", 0.2495, 0.9161, 0.25]], "relaxed_in": "r²SCAN", "starting_structure": "a calculated one from the Open Quantum Materials Database"}, "values": {"plasma_frequency_eV": 4.82, "rms_fermi_velocity_1e5_m_per_s": 5.5, "resistivity_times_mean_free_path_1e-16_ohm_m2": 12.2, "lowest_plasma_frequency_eV": 4.52, "highest_plasma_frequency_eV": 5.25, "resistivity_times_mean_free_path_along_best_axis_1e-16_ohm_m2": 9.93, "resistivity_times_mean_free_path_along_worst_axis_1e-16_ohm_m2": 13.9}, "ground_state": {"method": "r²SCAN", "program": "dft", "energy_above_hull_meV_per_atom": 0, "magnetic_order": "none"}, "notes_on_the_results": {"notes": ["The plasma frequency is 5.25 eV along c, 4.66 along a and 4.52 along b, with a root mean square of 4.82. On their own k-mesh, these sums have 0.40 states per eV and atom at the Fermi level.", "The resistivity times λ is 9.93 × 10⁻¹⁶ Ω m² along c, 13.5 along a and 13.9 along b, with a harmonic mean of 12.2."]}, "run_times": {"this_property": ["r²SCAN single point with band energies (8 atoms, 420 k-points, bands at 135 k-points): 35 s on 4 vCPUs (Intel Xeon).", "r²SCAN single point with band energies, 4 runs (8 atoms, 420 k-points): from 6 s (bands at 301 k-points) to 18 s (bands at 812 k-points) on 16 vCPUs, summing to 39 s.", "BoltzTraP2, band interpolation and Boltzmann transport, 3 runs (8 atoms, 9 bands): from 7 s (135 irreducible k-points) to 9 s (812 irreducible k-points) on 4 vCPUs (AMD EPYC), summing to 24 s.", "Together these used 14 vCPU-minutes."]}}